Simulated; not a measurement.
{"formula": "PdAgZn3", "space_group": "P2_1/m", "property": "relaxed structure and formation energy", "method": {"name": "r²SCAN", "program": "dft", "known_error": "On alloys and other crystals with few anions or none in our tests, it missed measured formation enthalpies by 0.05 eV per atom and volumes by 1.5% on average. Its competing phases and elements may have used any of our builds. Put on one zero, their energies agreed within 0.13 meV per atom in nine of ten, but about one magnetic run in fifty ended in another state."}, "notes": ["A learned potential took the relaxation's first steps, and DFT finished it. No distortion of lower symmetry was looked for, except any that an order of spins or orbitals brings, so the crystal may be unstable against one.", "The hull is built from a list of measured and predicted phases of these elements, in the same method. Most of those were relaxed by a learned potential and then loosely by DFT, which in a few left the potential's cell as it was.", "In our tests the cohesive energies of 22 transition metals missed by 0.4 eV per atom on average, and a compound carries its elements' errors in proportion.", "The states at the Fermi level are averaged over about 0.1 eV.", "A label such as Zn1 counts that element's sites, in the structure's order.", "The formation energy is relative to fcc Pd (ferromagnetic in r²SCAN, unlike the real metal; the moments lower that metal by about 10 meV per Pd atom), fcc Ag and hcp Zn.", "Our list of phases has no other structure of this formula, so none was compared."], "values": {"formation_energy_eV_per_atom": -0.256, "energy_above_hull_meV_per_atom": 45, "cohesive_energy_eV_per_atom": 2.53, "band_gap_eV": 0.0, "states_at_fermi_level_per_eV_per_atom": 0.25, "unenhanced_sommerfeld_coefficient_mJ_per_K2_per_mol_of_atoms": 0.59, "density_g_per_cm3": 9.39, "volume_Å3_per_atom": 14.52, "magnetic_order": "none", "dimensions_of_bonding": 3, "is_polar": false, "nearest_neighbours_Å": {"Pd–Zn": 2.62, "Zn–Zn": 2.63, "Ag–Zn": 2.68}, "neighbours": {"Pd": "9 Zn at 2.62 to 2.76 Å and 3 Ag (1 at 2.91 and 2 at 2.94 Å) [anticuboctahedron]", "Ag": "9 Zn at 2.68 to 2.85 Å and 3 Pd (1 at 2.91 and 2 at 2.94 Å) [anticuboctahedron]", "Zn1": "2 Pd at 2.62 and 2.71 Å, 7 Zn at 2.65 to 2.88 Å and 3 Ag (2 at 2.68 and 1 at 2.85 Å) [anticuboctahedron]", "Zn2": "4 Ag (1 at 2.68, 2 at 2.69 and 1 at 2.70 Å), 4 Pd (3 at 2.69 and 1 at 2.75 Å) and 4 Zn (1 at 2.87, 1 at 2.91 and 2 at 2.92 Å) [anticuboctahedron]", "Zn3": "7 Zn at 2.63 to 2.91 Å, 3 Pd (2 at 2.68 and 1 at 2.76 Å) and 2 Ag at 2.69 and 2.73 Å [anticuboctahedron]"}, "lowest_mixture_of_other_formulas": [{"formula": "PdZn3", "space_group": "I4/mmm", "share_of_atoms": 0.8, "formation_energy_eV_per_atom": -0.376, "structure_is_from": "the Materials Project"}, {"formula": "Ag", "share_of_atoms": 0.2}], "energy_above_that_mixture_meV_per_atom": 45}, "structure": {"cell": {"a": 4.553, "b": 4.46, "c": 7.506, "beta": 107.66}, "sites": [["Pd", "2e", 0.1115, 0.25, 0.2939], ["Ag", "2e", 0.3052, 0.25, 0.7014], ["Zn", "2e", 0.5022, 0.25, 0.1002], ["Zn", "2e", 0.7079, 0.25, 0.5015], ["Zn", "2e", 0.9026, 0.25, 0.9077]], "relaxed_in": "r²SCAN", "before_relaxation": {"source": "a calculated one from the Alexandria database", "space_group": "P-1", "cell": {"a": 4.584, "b": 4.618, "c": 7.536, "alpha": 72.69, "beta": 87.53, "gamma": 83.01}, "sites": [["Pd", "2i", 0.2327, 0.3247, 0.2934], ["Ag", "2i", 0.2341, 0.1149, 0.7008], ["Zn", "2i", 0.2568, 0.5099, 0.9069], ["Zn", "2i", 0.2622, 0.9126, 0.1014], ["Zn", "2i", 0.2678, 0.7165, 0.5012]]}}, "notes_on_the_results": {"notes": ["The crystal's relaxation began in space group P-1 with 10 atoms in the primitive cell, and ended within 0.03 Å of the higher symmetry of space group P2_1/m.", "No lower state came from starting with parallel spins."]}, "run_times": {"relaxation_and_ground_state": ["The learned potential PET-MAD, first guess at the structure, which DFT may not use (10 atoms): 12 s on 4 vCPUs (AMD EPYC).", "r²SCAN single point, 2 runs (10 atoms): 19 s (72 k-points, spin-polarised) and 20 s (216 k-points, light settings) on 4 vCPUs (AMD EPYC).", "r²SCAN single point, 2 runs (10 atoms, 216 k-points, spin-polarised, light settings): 11 to 12 s each on 16 vCPUs (AMD EPYC).", "r²SCAN relaxation, 3 runs (10 atoms): from 23 s (270 k-points, 6 steps) to 34 s (616 k-points, 5 steps) on 16 vCPUs (AMD EPYC), summing to 84 s.", "r²SCAN single point with band energies (10 atoms, 288 k-points, bands at 742 k-points): 24 s on 16 vCPUs (AMD EPYC).", "Together these used 38 vCPU-minutes."]}}